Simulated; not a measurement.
{"formula": "Ag3PS4", "space_group": "Pmn2_1", "property": "surface energy and band edges", "of": {"face": "(1 0 0)", "termination": "AgS, with AgPS2 at 1.69 Å beneath it as cut"}, "method": {"name": "r²SCAN on a slab, with HSE06 for the band edges that are marked so", "program": "dft", "known_error": "In our tests on ten faces, ionisation energies were on average 0.4 eV off in HSE06 and 0.8 in r²SCAN, and up to 1.1 and 1.7 too low (MgO), and seven faces' affinities 0.3 and 0.4 eV off on average, and up to 0.9 and 1.2; the surface energy is untested."}, "notes": ["The cut breaks 13.3 Ag–S (2.52 to 2.62 Å) bonds per nm², for the two new faces together.", "The slab is bare and stoichiometric. A learned potential (PET-OMat) chose its cut and starting positions, from which r²SCAN relaxed it, with its middle held. A reconstruction may have been missed.", "The remaining notes are on the crystal's structure and ground state.", "r²SCAN puts Cu's and Ag's filled d levels too high, so such a compound's gap is typically 0.6 to 1.1 eV too narrow, and can close."], "caution": "Some of these results are doubtful; see the notes after them.", "values": {"surface_energy_J_per_m2": 0.32, "ionisation_energy_eV": 5.6, "electron_affinity_eV": 4.08, "ionisation_energy_hse06_eV": 6.07, "electron_affinity_hse06_eV": 3.82, "gap_at_face_eV": 1.52, "tensile_surface_stress_averaged_over_directions_N_per_m": 0.1, "outer_atoms_move_out_from_slab_middle_A": {"S": 0.05, "Ag": -0.53}}, "structure": {"cell": {"a": 7.638, "b": 6.907, "c": 6.51}, "sites": [["Ag", "2a", 0, 0.1479, 0], ["Ag", "4b", 0.2234, 0.2996, 0.4452], ["P", "2a", 0, 0.8054, 0.4688], ["S", "2a", 0, 0.0763, 0.6011], ["S", "2a", 0, 0.8084, 0.1543], ["S", "4b", 0.2202, 0.6568, 0.567]], "relaxed_in": "r²SCAN", "starting_structure": "a measured one from the Crystallography Open Database", "slab": {"atoms": 48, "thickness_A": 22.9, "surface_cell": {"a": 6.51, "b": 6.91, "gamma": 90.0}}}, "ground_state": {"method": "r²SCAN", "program": "dft", "energy_above_hull_meV_per_atom": 0, "magnetic_order": "none"}, "notes_on_the_results": {"notes": ["Relaxing moves Ag atoms by up to 1.0 Å, so the values are of a face that has rearranged, and may no longer end as it was cut."]}, "run_times": {"this_property": ["The learned potential PET-OMat, screening and relaxations of candidate slabs, 3 runs (at most 128 atoms): from 58 s (1 face) to 8.3 min (13 faces) on 16 vCPUs, summing to 10 min.", "r²SCAN relaxation in a fixed cell, 6 runs (cell with vacuum): from 57 s (32 atoms, 9 k-points, 3 steps) to 4.3 min (48 atoms, 9 k-points, 6 steps) on 16 vCPUs, summing to 15 min.", "r²SCAN single point, 8 runs: from 11 s (16 atoms, 48 k-points) to 53 s (32 atoms, 8 k-points, cell with vacuum) on 4 vCPUs (AMD EPYC), summing to 3.2 min.", "r²SCAN single point, 4 runs (cell with vacuum): from 41 s (48 atoms, 8 k-points) to 97 s (48 atoms, 12 k-points) on 16 vCPUs, summing to 4.2 min.", "r²SCAN single point with band energies, 3 runs (48 atoms, cell with vacuum): from 2.1 min (12 k-points, bands at 16 k-points) to 3.9 min (8 k-points, bands at 14 k-points) on 16 vCPUs, summing to 8.9 min.", "r²SCAN single point with band energies, 2 runs (16 atoms, bands at 1 k-point): 10 s (24 k-points) and 11 s (36 k-points) on 4 vCPUs (AMD EPYC).", "HSE06 single point, 4 runs: from 2.0 min (16 atoms, 36 k-points) to 7.9 min (32 atoms, 4 k-points, cell with vacuum) on 16 vCPUs, summing to 24 min.", "Together these used 17 vCPU-hours.", "These runs were for 3 cuts of its faces together."]}}